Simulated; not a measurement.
{"formula": "MgCoGe2O6", "space_group": "P2_1/c", "property": "altermagnetism and spin splitting", "method": {"name": "r²SCAN+U (U = 2.3 eV on Co)", "program": "dft", "known_error": "Its classing of a given order agreed with a second analysis for all 137 antiferromagnets in our tests, so it is as sure as the calculated order and structure."}, "notes": ["The remaining notes are on the crystal's structure and ground state.", "In our tests on oxides, the gap in r²SCAN with a U missed measured ones by 0.5 eV on average, and was about as often too wide as too narrow.", "r²SCAN+U can choose the wrong magnetic order, or give one to a crystal that really has none."], "values": {"is_altermagnet": false, "largest_spin_moment_within_a_sphere_μB": 2.61, "best_other_order_less_best_altermagnet_meV_per_magnetic_atom": -3.2}, "structure": {"cell": {"a": 9.747, "b": 8.964, "c": 5.368, "beta": 103.83}, "sites": [["Mg", "4e", 0.2427, 0.009, 0.4453], ["Co", "4e", 0.2458, 0.656, 0.4525], ["Ge", "4e", 0.0576, 0.1612, 0.8339], ["Ge", "4e", 0.4576, 0.1566, 0.2536], ["O", "4e", 0.1126, 0.1775, 0.1789], ["O", "4e", 0.1267, 0.6611, 0.7391], ["O", "4e", 0.1395, 0.0135, 0.7278], ["O", "4e", 0.3591, 0.6595, 0.1699], ["O", "4e", 0.3737, 0.5125, 0.6996], ["O", "4e", 0.3852, 0.2078, 0.519]], "relaxed_in": "r²SCAN+U (U = 2.3 eV on Co)", "starting_structure": "a calculated one from the Materials Project"}, "ground_state": {"method": "r²SCAN+U", "program": "dft", "energy_above_hull_meV_per_atom": 17, "magnetic_order": "antiferromagnetic"}, "notes_on_the_results": {"notes": ["In the calculated order, spins are parallel out to 5.37 Å, and opposed in all of the Co–Co pairs at 5.61 Å and in all at 5.68 Å. The real crystal's pattern can be another.", "It isn't an altermagnet, since an inversion takes one spin's atoms to the other's, which makes the two spins' bands the same at every k-point. Of the orders that were searched, the best altermagnet lies 3.2 meV per Co higher. That compares the best order of each sort on the structure and k-points of the search's rougher runs, and so leaves out what each gains by relaxing.", "The remaining notes are on the crystal's structure and ground state.", "Another structure of this formula, one from the Materials Project in space group C2/c, lies 9 meV per atom below the crystal."]}}